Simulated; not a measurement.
{"formula": "Y2Co3Al9", "space_group": "C2/c", "property": "electric field gradients and quadrupole couplings", "method": {"name": "r²SCAN", "program": "dft", "known_error": "In our tests on 74 crystals, 83 quadrupole couplings of various elements lay typically 10% from the measured ones, and within 25% four times in five, though small ones can be far off."}, "notes": ["The gradients are for atoms at rest. Vzz is the tensor's principal value of largest size. A coupling is the size of eQVzz/h, for the isotope's tabulated quadrupole moment Q (Stone, IAEA, INDC(NDS)-0833, 2021). A site's number counts its element's sites in the structure's order."], "caution": "Some of these results are doubtful; see the notes after them.", "structure": {"cell": {"a": 12.807, "b": 7.326, "c": 10.211, "beta": 114.78}, "sites": [["Y", "8f", 0.1698, 0.0834, 0.2494], ["Co", "4c", 0.25, 0.25, 0], ["Co", "8f", 0.0858, 0.2432, 0.501], ["Al", "4e", 0, 0.3651, 0.25], ["Al", "8f", 0.0602, 0.081, 0.9294], ["Al", "8f", 0.0978, 0.4146, 0.043], ["Al", "8f", 0.1056, 0.3135, 0.7473], ["Al", "8f", 0.2269, 0.4164, 0.4328]], "relaxed_in": "r²SCAN", "starting_structure": "a calculated one from the Alexandria database"}, "values": {"sites": {"Y": {"Vzz_1e21_V_per_m2": -1.59, "asymmetry": 0.61}, "Co1": {"Vzz_1e21_V_per_m2": -1.93, "asymmetry": 0.43, "isotope": "59Co", "quadrupole_coupling_size_MHz": 19.6, "highest_NQR_line_MHz": 4.11}, "Co2": {"Vzz_1e21_V_per_m2": 1.32, "asymmetry": 0.67, "isotope": "59Co", "quadrupole_coupling_size_MHz": 13.4, "highest_NQR_line_MHz": 2.73}, "Al1": {"Vzz_1e21_V_per_m2": -1.65, "asymmetry": 0.91, "Vzz_axis": "at 23° to its shortest bond (to Co)", "isotope": "27Al", "quadrupole_coupling_size_MHz": 5.86, "highest_NQR_line_MHz": 1.57}, "Al2": {"Vzz_1e21_V_per_m2": 1.84, "asymmetry": 0.07, "Vzz_axis": "at 70° to its shortest bond (to Co)", "isotope": "27Al", "quadrupole_coupling_size_MHz": 6.53, "highest_NQR_line_MHz": 1.96}, "Al3": {"Vzz_1e21_V_per_m2": 3.97, "asymmetry": 0.01, "Vzz_axis": "at 77° to its shortest bond (to Co)", "isotope": "27Al", "quadrupole_coupling_size_MHz": 14.1, "highest_NQR_line_MHz": 4.22}, "Al4": {"Vzz_1e21_V_per_m2": 1.52, "asymmetry": 0.99, "isotope": "27Al", "quadrupole_coupling_size_MHz": 5.39, "highest_NQR_line_MHz": 1.43}, "Al5": {"Vzz_1e21_V_per_m2": 1.77, "asymmetry": 0.2, "Vzz_axis": "at 66° to its shortest bond (to Co)", "isotope": "27Al", "quadrupole_coupling_size_MHz": 6.26, "highest_NQR_line_MHz": 1.86}}}, "ground_state": {"method": "r²SCAN", "program": "dft", "energy_above_hull_meV_per_atom": 0, "magnetic_order": "none"}, "notes_on_the_results": {"notes": ["By Löwdin's projections, Al2's p orbital along the axis of Vzz holds 0.71 electrons, and the two across it 0.80 each on average; Al3's p orbital along the axis of Vzz holds 0.61 electrons, and the two across it 0.81 each on average; Al5's p orbital along the axis of Vzz holds 0.72 electrons, and the two across it 0.80 each on average. These counts move charge from anions to cations, so they compare only between sites with like neighbours, and to about 0.03 electron. In our tests such counts followed large changes of a gradient, but not always those of about 10%.", "At Y, Co1 and Co2, a coarser mesh of k-points may change the gradient by up to a quarter, or by 0.04 × 10²¹ V/m² where it is small.", "Where the asymmetry is near 1, Vzz's sign and axis say little."]}, "run_times": {"this_property": ["r²SCAN single point with electric field gradients, 2 runs (28 atoms): 36 s (240 k-points) and 38 s (144 k-points) on 16 vCPUs (Intel Xeon).", "r²SCAN single point (28 atoms, 240 k-points): 61 s on 16 vCPUs (Intel Xeon).", "Together these used 36 vCPU-minutes."]}}